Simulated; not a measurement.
{"formula": "Ti5VZn2", "space_group": "I4/mmm", "property": "electric field gradients and quadrupole couplings", "method": {"name": "r²SCAN", "program": "dft", "known_error": "In our tests on 74 crystals, none a known magnet or with a U, 83 quadrupole couplings lay typically 10% from the measured ones, but small ones can be far off, and in four salts with nearly degenerate d orbitals Fe's Mössbauer splittings were mostly 1.6 to 3 times too large."}, "notes": ["The gradients are for atoms at rest. Vzz is the tensor's principal value of largest size. A coupling is the size of eQVzz/h, for the isotope's tabulated quadrupole moment Q (Stone, IAEA, INDC(NDS)-0833, 2021). A site's number counts its element's sites in the structure's order.", "The gradients are those of the magnetic state, whose order, uneven filling of the orbitals or slight distortion can give a site a gradient or an asymmetry that the structure's symmetry forbids. Where it makes a site's atoms differ, the largest is given. An NQR line leaves out the hyperfine field of that order, which would split it.", "The remaining notes are on the crystal's structure and ground state.", "r²SCAN can give a metal moments that are too large, or that the real one lacks, and can choose the wrong order."], "caution": "Some of these results are doubtful; see the notes after them.", "values": {"sites": {"Ti1": {"Vzz_1e21_V_per_m2": -1.53, "asymmetry": 0.0, "isotope": "49Ti", "quadrupole_coupling_size_MHz": 9.15, "highest_NQR_line_MHz": 1.96}, "Ti2": {"Vzz_1e21_V_per_m2": 1.22, "asymmetry": 0.84, "isotope": "49Ti", "quadrupole_coupling_size_MHz": 7.31, "highest_NQR_line_MHz": 1.45}, "V": {"Vzz_1e21_V_per_m2": -4.97, "asymmetry": 0.0, "Vzz_axis": "along c", "isotope": "51V", "quadrupole_coupling_size_MHz": 6.25, "highest_NQR_line_MHz": 1.34}, "Zn": {"Vzz_1e21_V_per_m2": -5.42, "asymmetry": 0.0, "isotope": "67Zn", "quadrupole_coupling_size_MHz": 16.0, "highest_NQR_line_MHz": 4.8}}}, "structure": {"cell": {"a": 3.875, "c": 17.158}, "sites": [["Ti", "2a", 0, 0, 0], ["Ti", "8g", 0, 0.5, 0.1312], ["V", "2b", 0, 0, 0.5], ["Zn", "4e", 0, 0, 0.2498]], "relaxed_in": "r²SCAN", "starting_structure": "a calculated one from the Alexandria database"}, "ground_state": {"method": "r²SCAN", "program": "dft", "energy_above_hull_meV_per_atom": 45, "magnetic_order": "ferrimagnetic"}, "notes_on_the_results": {"notes": ["By Löwdin's projections, V's d orbitals hold 3.90 electrons, and dxy + dx²−y² − (dxz + dyz)/2 − dz² is −0.13, with z along the axis of Vzz. These counts move charge from anions to cations, so they compare only between sites with like neighbours, and to about 0.03 electron. A positive imbalance makes Vzz more positive, but uneven p orbitals, which aren't counted, often outweigh it.", "At Ti1, Ti2 and Zn, a coarser mesh of k-points may change the gradient by up to a quarter, or by 0.04 × 10²¹ V/m² where it is small.", "Where the asymmetry is near 1, Vzz's sign and axis say little."]}, "run_times": {"this_property": ["r²SCAN single point with electric field gradients, 2 runs (8 atoms, spin-polarised): 45 s (1,600 k-points) and 63 s (3,087 k-points) on 16 vCPUs (AMD EPYC).", "r²SCAN single point (8 atoms, 784 k-points, spin-polarised): 78 s on 4 vCPUs (AMD EPYC).", "Together these used 34 vCPU-minutes."]}}